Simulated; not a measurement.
{"formula": "Ba3Zn6Si4TeO20", "space_group": "C2/m", "property": "Seebeck coefficient against doping and temperature", "of": {"carriers": "electrons"}, "method": {"name": "Boltzmann equation at a constant relaxation time, on HSE06's bands with spin–orbit coupling, as our own script fitted them to its levels and r²SCAN's", "program": "The DFT code and BoltzTraP2 26.3.1", "known_error": "In our only tests with gaps over 1 eV in r²SCAN, on three oxides and TiCoSb, whose gaps reach 2.2 eV, it fell short of all 14 measured coefficients, typically by a third. Our checks add no k-points between the lines that a note describes, so a value can occasionally be off by several times what they show, above all where many bands cross near an edge, as in a supercell."}, "notes": ["Each mass is that of one parabolic band with as many electrons and the same conductivity or Seebeck coefficient.", "The values without an axis are for grains of all orientations side by side. In so low a symmetry the axes are the conductivity's principal ones, which are found anew at each doping and temperature.", "While one sign of carrier conducts, the coefficient depends on how the relaxation time changes with energy, and not on its length. The second set of values has scattering in proportion to the density of states, which in doped crystals missed measurements by more, nearly always falling short, and sometimes had the wrong sign.", "The highest power factor is sought among the dopings of 10¹⁷ to 10²¹ per cm³ that give the coefficient the carriers' own sign, and leave the Fermi level within 0.5 eV of the gap.", "Doping only moves the Fermi level in the static crystal's bands, which is crude at 10²¹ per cm³. Phonon drag and polarons are left out, and whether the crystal can be so doped or so heated isn't calculated.", "The remaining notes are on the crystal's structure and ground state.", "The gap in r²SCAN is typically 20 to 30% too narrow, by our tests."], "caution": "Some of these results are doubtful; see the notes after them.", "values": {"net_doping_per_cm3": [1e+18, 1e+19, 1e+20, 1e+21], "seebeck_coefficient_microvolt_per_K": {"300 K": [-386, -197, -61, null], "600 K": [-477, -282, -112, null], "900 K": [-529, -333, -151, null]}, "seebeck_coefficient_with_scattering_by_density_of_states_microvolt_per_K": {"300 K": [-340, -156, -35, null], "600 K": [-427, -234, -72, null], "900 K": [-476, -281, -102, null]}, "seebeck_coefficient_by_axis_microvolt_per_K": {"best conducting": {"300 K": [-386, -197, -60, null], "600 K": [-476, -281, -111, null], "900 K": [-527, -331, -147, null]}, "second": {"300 K": [-386, -197, -61, null], "600 K": [-477, -282, -113, null], "900 K": [-532, -335, -155, null]}, "third": {"300 K": [-386, -198, -61, null], "600 K": [-477, -282, -112, null], "900 K": [-529, -333, -150, null]}}, "conductivity_over_relaxation_time_1e18_per_ohm_m_s": {"300 K": [0.063, 0.63, 5.8, null], "600 K": [0.06, 0.6, 5.6, null], "900 K": [0.057, 0.57, 5.3, null]}, "conductivity_over_relaxation_time_by_axis_1e18_per_ohm_m_s": {"best conducting": {"300 K": [0.066, 0.65, 6.0, null], "600 K": [0.063, 0.62, 5.8, null], "900 K": [0.059, 0.59, 5.5, null]}, "second": {"300 K": [0.063, 0.63, 5.8, null], "600 K": [0.06, 0.6, 5.6, null], "900 K": [0.057, 0.57, 5.4, null]}, "third": {"300 K": [0.06, 0.6, 5.5, null], "600 K": [0.057, 0.57, 5.4, null], "900 K": [0.054, 0.54, 5.1, null]}}, "fermi_level_above_the_conduction_band_bottom_eV": {"300 K": [-0.05, 0.02, 0.17, null], "600 K": [-0.16, -0.03, 0.15, null], "900 K": [-0.29, -0.1, 0.13, null]}, "conductivity_mass_in_electron_masses": {"300 K": [0.45, 0.45, 0.49, null], "600 K": [0.47, 0.47, 0.5, null], "900 K": [0.49, 0.5, 0.53, null]}, "seebeck_mass_in_electron_masses": {"300 K": [0.43, 0.44, 0.44, null], "600 K": [0.44, 0.44, 0.45, null], "900 K": [0.44, 0.44, 0.44, null]}, "highest_power_factor_over_relaxation_time_1e10_W_per_m_K2_s": {"300 K": 2.7, "600 K": 7.2, "900 K": 12}, "doping_at_that_power_factor_per_cm3": {"300 K": 3e+19, "600 K": 7e+19, "900 K": 1e+20}, "seebeck_coefficient_at_that_power_factor_microvolt_per_K": {"300 K": -130, "600 K": -139, "900 K": -151}, "gap_of_these_bands_eV": 4.71}, "structure": {"cell": {"a": 15.968, "b": 11.499, "c": 5.139, "beta": 107.24}, "sites": [["Ba", "2a", 0, 0, 0], ["Ba", "4i", 0.2873, 0, 0.2514], ["Zn", "4h", 0, 0.3444, 0.5], ["Zn", "8j", 0.1435, 0.2798, 0.1717], ["Si", "8j", 0.1498, 0.131, 0.6575], ["Te", "2b", 0, 0.5, 0], ["O", "4i", 0.1101, 0, 0.5346], ["O", "4i", 0.4298, 0, 0.633], ["O", "8j", 0.0707, 0.3818, 0.8931], ["O", "8j", 0.09, 0.2258, 0.4488], ["O", "8j", 0.141, 0.1362, 0.9639], ["O", "8j", 0.2493, 0.3657, 0.3406]], "relaxed_in": "r²SCAN", "starting_structure": "a calculated one from the Materials Project"}, "ground_state": {"method": "r²SCAN", "program": "dft", "energy_above_hull_meV_per_atom": 0, "magnetic_order": "none"}, "notes_on_the_results": {"notes": ["The bands are r²SCAN's, corrected by a fit to HSE06's own levels at 36 k-points. Near the edges the fit misses a point that is left out of it by about 3 meV, on average.", "The bands have a gap of 4.71 eV, against a gap of 3.47 eV in r²SCAN with spin–orbit coupling.", "Within 0.3 eV of their bottom, the conduction bands have minima at Γ (one valley).", "The sums count the calculated bands' states within 1.2 eV of the band edges, with BoltzTraP2's limit on the Fermi function's argument (fd._FD_XMAX) set to 60. For the second set, our script finds the mean squared velocity at each energy in bins of 0.005 meV, on up to eight randomly shifted k-meshes.", "BoltzTraP2 interpolated the bands from 1,014 k-points that symmetry leaves distinct, and misses further points near the edges by about 1 meV. The crystal's lattice planes lie up to 9.2 Å apart, so each k-point near a band edge was put on a line of 16 across the zone, at right angles to those planes. As a check, the sums were repeated with lines of half as many, with other random shifts. That changes the given tables of Seebeck coefficients and conductivities by 1% or less, with a coefficient's size taken as at least 86 μV/K and at most 500.", "A null Seebeck coefficient at one doping is where the Fermi level would lie over 0.5 eV beyond the gap, which wasn't calculated."]}, "run_times": {"this_property": ["r²SCAN+SOC single point with band energies, 6 runs (34 atoms, 24 k-points): from 29 s (bands at 6 k-points) to 84 s (bands at 51 k-points) on 16 vCPUs (AMD EPYC), summing to 5.5 min.", "Gaussian-process model of a hybrid's correction to the bands, 3 runs: 1 to 2 s each on 4 vCPUs (Intel Xeon), summing to 4 s.", "HSE06+SOC single point with band energies, 5 runs (34 atoms, 12 k-points, bands at 6 k-points, light settings): 89 s to 1.9 min each on 32 vCPUs (AMD EPYC), summing to 8.7 min.", "r²SCAN+SOC single point with band energies, 14 runs (34 atoms, 24 k-points, bands at 63 k-points): 87 s to 6.0 min each on 16 vCPUs (Intel Xeon), summing to 38 min.", "BoltzTraP2, band interpolation and Boltzmann transport, 2 runs (34 atoms, 15 bands): 21 s (452 irreducible k-points) and 25 s (1,014 irreducible k-points) on 4 vCPUs (AMD EPYC).", "BoltzTraP2, band interpolation and search for valleys (34 atoms, 15 bands, 138 irreducible k-points): 3 s on 4 vCPUs (AMD EPYC).", "Together these used 16 vCPU-hours."]}}